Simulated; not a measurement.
{"formula": "LaFe2Ga2C", "space_group": "P4/mmm", "property": "magnetic moments under pressure", "method": {"name": "r²SCAN, from cells of slightly less and more volume with the shape and atoms relaxed, at 0 K", "program": "dft", "known_error": "In our tests of r²SCAN on three strongly magnetic metals, the net moment's fall with pressure was within 12% of the measured one in two of them, but three times too small in YFe₂, and in 29 crystals whose d ln m/d ln V was 1 or more, another meta-GGA found no magnetic order in half, and typically differed by a factor of two in the rest."}, "notes": ["The remaining notes are on the crystal's structure and ground state.", "r²SCAN puts the magnetic metals Cr, Fe and Co too low in energy beside many of their compounds, so one that has been made can seem unstable, most of all where that element is among its competing phases.", "r²SCAN can give a metal moments that are too large, or that the real one lacks, and can choose the wrong order."], "structure": {"cell": {"a": 4.028, "c": 5.648}, "sites": [["La", "1a", 0, 0, 0], ["Fe", "2e", 0, 0.5, 0.5], ["Ga", "2h", 0.5, 0.5, 0.2384], ["C", "1b", 0, 0, 0.5]], "relaxed_in": "r²SCAN", "starting_structure": "a calculated one from the Alexandria database"}, "values": {"log_moment_slope_with_log_volume": 1.11, "hydrostatic_bulk_modulus_GPa": 118}, "ground_state": {"method": "r²SCAN", "program": "dft", "energy_above_hull_meV_per_atom": 174, "magnetic_order": "antiferromagnetic"}, "notes_on_the_results": {"notes": ["With 2% less and more volume (steps of 0.02 in ln V), and the shape and atoms relaxed, in the same magnetic order, the pressure changes by +2.46 and −2.28 GPa, which is a bulk modulus of 118 GPa. Each 1% of volume changes a by 0.29% and c by 0.41%.", "The integral of the spin density's size, which is 0.88 μB per atom, changes by −2.31% when squeezed and by +2.13% when stretched, so d ln m/d ln V is 1.11."]}, "run_times": {"this_property": ["r²SCAN relaxation in a fixed cell, 5 runs (12 atoms, 432 k-points, spin-polarised): from 12 s (1 step) to 33 s (3 steps) on 16 vCPUs (Intel Xeon), summing to 1.7 min."]}}